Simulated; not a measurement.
{"formula": "Na4NpTa3N8", "space_group": "R-3m", "property": "Mössbauer parameters", "of": {"nucleus": "237Np"}, "method": {"name": "r²SCAN", "program": "dft", "known_error": "In our tests its isomer shifts missed 6 measured ones by 6 mm/s on average, of a range of 92."}, "notes": ["The parameters are for atoms at rest. They are calculated with harder PAW data than usual. Velocities are for the γ ray of 59.54 keV. The coupling is eQVzz, for the ground level's tabulated quadrupole moment Q of +3886 mb (Stone, IAEA, INDC(NDS)-0833, 2021).", "The isomer shift is against NpAl₂, from the density at the nucleus by a straight line that is fitted to the measured shifts of 6 sites. So few sites, of which only one is in a metal, make the known error itself unsure. The one of Np(VI) was missed by 16 mm/s when it was left out of the fit. We haven't compared this nucleus's calculated couplings with measured ones.", "Spin–orbit coupling is left out, which can move the gradients at and beside Np and Ta. In our tests it moved some heavy elements' by next to nothing, and Bi's in Bi₂Se₃ by over half.", "The gradients are those of the magnetic state, whose order, uneven filling of the orbitals or slight distortion can give a site a gradient or an asymmetry that the structure's symmetry forbids.", "The remaining notes are on the crystal's structure and ground state.", "A partly filled 5f shell has several states in r²SCAN, and a calculation can end in one that is up to 0.1 eV per atom above the lowest, with another gap and another ranking of the magnetic orders. In our tests, r²SCAN's volumes for metals with moments on uranium, plutonium or americium ran from 6% too small to 15% too large.", "The ground state's moments on neptunium are the spins alone, without the orbital moments that spin–orbit coupling brings. The real moments on neptunium, and their order, may be quite different, and in many such metals they vanish.", "r²SCAN can give a metal moments that are too large, or that the real one lacks, and can choose the wrong order."], "caution": "The crystal's structure or ground state is in some doubt; see the notes after the results.", "structure": {"cell": {"a": 6.401, "c": 16.92}, "sites": [["Na", "3a", 0, 0, 0], ["Na", "9e", 0.5, 0, 0], ["Np", "3b", 0, 0, 0.5], ["Ta", "9d", 0.5, 0, 0.5], ["N", "6c", 0, 0, 0.2311], ["N", "18h", 0.1611, 0.8389, 0.1029]], "relaxed_in": "r²SCAN", "starting_structure": "a calculated one from the Alexandria database"}, "values": {"sites": {"Np": {"isomer_shift_mm_per_s": -37, "quadrupole_coupling_mm_per_s": null}}}, "ground_state": {"method": "r²SCAN", "program": "dft", "energy_above_hull_meV_per_atom": 27, "magnetic_order": "ferromagnetic", "kind_of_order_is_decided_in_this_method": false}, "notes_on_the_results": {"notes": ["At Np the calculation gives a quadrupole coupling eQVzz of +106.87 mm/s, from Vzz = +54.6 along c and η = 0.01, with Vzz in 10²¹ V/m².", "No quadrupole coupling is given as a value, since the f shell may be partly filled, and this calculation can't be relied on for which of its orbitals are filled.", "No hyperfine field is given, since at Np it usually comes mostly from the 5f electrons' orbital moment, which needs spin–orbit coupling.", "The remaining notes are on the crystal's structure and ground state.", "The magnetic order is undecided, since the lowest states are too close to rank with confidence.", "The ground state's Fermi level lies about 0.4 eV above a gap of about 0.8 eV, with 1 electron between them for every 16 atoms. DFT can miss strong correlation in the 5f bands of neptunium, so the real states at the Fermi level may be quite different."]}, "run_times": {"this_property": ["r²SCAN single point with electric field gradients, 2 runs (16 atoms, spin-polarised, 800 eV cutoff): 5.3 min (8×8×8 k-mesh) and 8.9 min (945 k-points) on 16 vCPUs (Intel Xeon)."]}}